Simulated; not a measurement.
{"formula": "Na3La2CeTe6", "space_group": "C2/m", "property": "Bader charges", "method": {"name": "r²SCAN+rVV10, with Bader's analysis of the density", "program": "our DFT code", "known_error": "In our tests on over 100 crystals, our DFT code's and VASP's mean charges of an element differed by 0.01 e in the median, and by about 0.3 e at most, in perchlorates, where our DFT code's match a calculation with all the electrons."}, "notes": ["A Bader charge is not an oxidation state: in a salt it's usually smaller, and in an alloy it also counts how the atoms share the space.", "Our own script averages the atoms' charges, and gives any maximum of the density on a bond between two like atoms of a non-metal or metalloid to those atoms.", "The values leave out spin–orbit coupling.", "The remaining notes are on the crystal's structure and ground state.", "r²SCAN leaves the 4f electron of trivalent Ce at the Fermi level, which can make an insulator a metal. A partly filled 4f shell has several states in r²SCAN, and a calculation can end in one that is up to 0.1 eV per atom above the lowest.", "r²SCAN+rVV10 can choose the wrong magnetic order, or give one to a crystal that really has none."], "caution": "The crystal's structure or ground state is in some doubt; see the notes after the results.", "values": {"mean_charges_e": {"Na": 0.86, "La": 1.75, "Ce": 1.71, "Te": -1.3}, "mean_basin_volumes_Å3": {"Na": 10.3, "La": 23.5, "Ce": 22.8, "Te": 51.0}}, "structure": {"cell": {"a": 7.974, "b": 13.811, "c": 7.856, "beta": 109.78}, "sites": [["Na", "2a", 0, 0, 0], ["Na", "4g", 0, 0.333, 0], ["La", "4h", 0, 0.1666, 0.5], ["Ce", "2d", 0, 0.5, 0.5], ["Te", "4i", 0.2506, 0, 0.745], ["Te", "8j", 0.2472, 0.3345, 0.7452]], "relaxed_in": "r²SCAN+rVV10", "starting_structure": "a calculated one from the Alexandria database"}, "ground_state": {"method": "r²SCAN+rVV10", "program": "our DFT code", "energy_above_hull_meV_per_atom": 0, "magnetic_order": "antiferromagnetic", "kind_of_order_is_decided_in_this_method": false}, "notes_on_the_results": {"notes": ["The remaining notes are on the crystal's structure and ground state.", "The magnetic order is undecided, since the lowest states are too close to rank with confidence. The spins lie 7.9 Å or more apart and hardly couple, so they would be paramagnetic at all but the lowest temperatures.", "Beside the open 4f shell of trivalent Ce, the gap in r²SCAN+rVV10 usually opens at the 4f levels, and one of this size was typically a third of HSE06's in our tests."]}, "run_times": {"this_property": ["Our DFT code, r²SCAN+rVV10 single point with Bader charges (24 atoms, 48 k-points, spin-polarised): 3.3 min on 16 vCPUs (Intel Xeon)."]}}